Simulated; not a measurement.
{"formula": "SrAg2SnSe2S2", "space_group": "C2", "property": "band gap", "method": {"name": "HSE06, without phonons or spin–orbit coupling, but for the values that name the coupling", "program": "dft", "known_error": "In our tests on 80 compounds of Cu or Ag, HSE06 missed the measured gap by 0.35 eV on average, and was usually too narrow."}, "notes": ["The change that spin–orbit coupling makes to the gap is from HSE06 made self-consistent with it.", "Coordinates of k are in the reciprocal axes of the conventional cell."], "structure": {"cell": {"a": 10.554, "b": 7.187, "c": 7.034, "beta": 131.59}, "sites": [["Ag", "4c", 0.1876, 0, 0.1737], ["Sr", "2a", 0, 0.4975, 0], ["Sn", "2b", 0, 0.0155, 0.5], ["Se", "4c", 0.1779, 0.803, 0.4721], ["S", "4c", 0.1775, 0.2027, 0.8786]], "relaxed_in": "r²SCAN+rVV10", "starting_structure": "a calculated one from the Open Quantum Materials Database"}, "values": {"band_gap_eV": 0.81, "gap_type": "indirect", "valence_top_at": "zone-boundary point k = (1, 0, 0)", "conduction_bottom_at": "Γ", "least_direct_gap_eV": 1.39, "least_direct_gap_at": "zone-boundary point k = (1, 0, 0)", "band_gap_with_spin_orbit_eV": 0.81, "least_direct_gap_with_spin_orbit_eV": 1.39}, "ground_state": {"method": "r²SCAN+rVV10", "program": "dft", "energy_above_hull_meV_per_atom": 25, "band_gap_eV": 0.31, "band_gap_with_spin_orbit_eV": 0.31, "magnetic_order": "none"}, "run_times": {"this_property": ["HSE06 single point with band energies, 2 runs (8 atoms): 12 s (3×3×3 k-mesh, bands at 1 k-point) and 35 s (100 k-points, bands at 2 k-points) on 16 vCPUs (AMD EPYC).", "HSE06 single point (8 atoms, 100 k-points): 23 s on 16 vCPUs (AMD EPYC).", "HSE06+SOC single point with band energies (8 atoms, 3×3×3 k-mesh, bands at 1 k-point): 66 s on 16 vCPUs (AMD EPYC).", "Together these used 36 vCPU-minutes."]}}